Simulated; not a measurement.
{"formula": "Li2FeP2O7", "space_group": "P2_1", "property": "orbital make-up of the electronic states", "method": {"name": "r²SCAN+U (U = 2.5 eV on Fe), with Löwdin's projections of the states", "program": "our DFT code", "known_error": "In our tests on eleven compounds of Cr to Ni, VASP's U, which acts on other orbitals than our DFT code's, gave the d states 1 to 9 points more of the valence edge, in one made the lowest empty state another band's, and moved the d states' centre up by up to 0.4 eV and the anion's p down by up to 0.6 in the five where those were compared, while another choice of orbitals often changes a share by 10 to 60% of itself."}, "notes": ["Our DFT code projects the states on free atoms' orbitals, made orthogonal by Löwdin's method, and our own script averages over energy, so counts and shares are approximate.", "A shell's centre is the mean energy of the middle 80% of its filled states, over all its element's atoms, and its marks are the means around their 10% and 90% points. Its count includes its share of the bonds, so a formally empty shell has one too.", "Energies are from the valence-band top, and states are counted down to −12 eV. A shell may have gaps between its marks, so its centre is a mean and needn't be a level. Weight in a distant band can pull a mark far out, and the centre too.", "The U lowers the filled states of the shell that it acts on and raises the empty ones, so these figures depend on its size.", "The shares of the highest filled and the lowest empty state are means over any states that are degenerate with them. Those within 0.3 eV can differ, since a flatter band nearby can outweigh that state.", "The rest of the states lies in shells that aren't named, such as most elements' outer s, or in no orbital, as between the atoms. Most metals' empty p shells aren't projected on, so their neighbours' counts and shares take in part of that weight.", "The remaining notes are on the crystal's structure and ground state.", "In our tests on oxides, the gap in r²SCAN with a U missed measured ones by 0.5 eV on average, and was about as often too wide as too narrow.", "r²SCAN+U can choose the wrong magnetic order, or give one to a crystal that really has none."], "caution": "Some of these results are doubtful; see the notes after them.", "structure": {"cell": {"a": 5.045, "b": 8.256, "c": 7.08, "beta": 109.83}, "sites": [["Li", "2a", 0.1694, 0, 0.1485], ["Li", "2a", 0.289, 0.6795, 0.6023], ["Fe", "2a", 0.2046, 0.3555, 0.2233], ["P", "2a", 0.2021, 0.0569, 0.5808], ["P", "2a", 0.3956, 0.6662, 0.0232], ["O", "2a", 0.0776, 0.53, 0.3865], ["O", "2a", 0.1405, 0.1503, 0.3844], ["O", "2a", 0.2122, 0.8155, 0.9959], ["O", "2a", 0.2301, 0.5101, 0.0048], ["O", "2a", 0.3669, 0.9031, 0.584], ["O", "2a", 0.3878, 0.1792, 0.7501], ["O", "2a", 0.4335, 0.1635, 0.1188]], "relaxed_in": "r²SCAN+U (U = 2.5 eV on Fe)", "starting_structure": "a calculated one from the Materials Project"}, "values": {"filled_shells": {"Fe 3d": {"electrons_per_atom": 6.2, "centre_eV": -3.23, "lower_mark_eV": -6.2, "upper_mark_eV": -0.3}, "P 3p": {"electrons_per_atom": 1.1, "centre_eV": -7.12, "lower_mark_eV": -10.4, "upper_mark_eV": -4.3}, "O 2p": {"electrons_per_atom": 5.1, "centre_eV": -4.83, "lower_mark_eV": -8.2, "upper_mark_eV": -2.5}}, "shares_within_0.3_eV_of_the_valence_band_top_percent": {"Fe 3d": 92, "O 2p": 6, "the rest": 2}, "shares_within_0.3_eV_of_the_conduction_band_bottom_percent": {"Fe 3d": 94, "O 2p": 3, "P 3p": 1, "the rest": 2}, "shares_of_the_highest_filled_state_percent": {"Fe 3d": 92, "O 2p": 6, "the rest": 1}, "shares_of_the_lowest_empty_state_percent": {"Fe 3d": 92, "O 2p": 2, "P 3p": 1, "the rest": 4}}, "ground_state": {"method": "r²SCAN+U", "program": "our DFT code", "energy_above_hull_meV_per_atom": 13, "magnetic_order": "antiferromagnetic"}, "notes_on_the_results": {"notes": ["What a shell has below the lowest energy that is counted, as in the 2s bands of N, O and F, is left out, so its count can be short. That limit may run through a band here, so the marks and centres of P 3p may depend on it.", "The remaining notes are on the crystal's structure and ground state.", "Another structure of this formula, one from the Materials Project in space group P2_1/c, lies 13 meV per atom below the crystal.", "The electrons with a U may settle in several states, and this is the lowest that a search found in this cell."]}, "run_times": {"this_property": ["Our DFT code, r²SCAN+U single point with density of states (24 atoms, 72 k-points, 756-point k-mesh for the density of states, spin-polarised): 7.8 min on 16 vCPUs (Intel Xeon)."]}}